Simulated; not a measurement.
{"formula": "Sr2Pt3AuIn4", "space_group": "P-4m2", "property": "orbital make-up of the electronic states", "method": {"name": "r²SCAN, with Löwdin's projections of the states", "program": "our DFT code", "known_error": "In our tests on 61 crystals, our DFT code and VASP agreed within 0.05 eV on a centre and 1 point on a share nine times in ten, but another choice of orbitals often changes a share by 10 to 60% of itself, and typically moves a centre by 0.1 eV, or by 0.3 for an early metal's d and 0.7 for a metal's p."}, "notes": ["Our DFT code projects the states on free atoms' orbitals, made orthogonal by Löwdin's method, and our own script averages over energy, so counts and shares are approximate.", "A shell's centre is the mean energy of the middle 80% of its filled states, over all its element's atoms, and its marks are the means around their 10% and 90% points. Its count includes its share of the bonds, so a formally empty shell has one too.", "Energies are from the Fermi level, and states are counted down to −12 eV, or −17 for In 5s and In 5p. A shell may have gaps between its marks, so its centre is a mean and needn't be a level. Weight in a distant band can pull a mark far out, and the centre too.", "Densities of states are of both spins, and are converged to about 5%, except beside narrow peaks and in dips. Those at the Fermi level are averaged over about 0.1 eV, so beside a steep edge they take in its tail.", "The rest of the states lies in shells that aren't named, such as most elements' outer s, or in no orbital, as between the atoms. Most metals' empty p shells aren't projected on, so their neighbours' counts and shares take in part of that weight.", "The empty d shell of Sr is projected on for the shares, and not for the counts.", "The d shell of Sr is wide enough to take in part of the neighbours' states, so its weight at the Fermi level can be too high.", "These states are calculated without spin–orbit coupling, which would split Au 5d, In 5p and Pt 5d."], "values": {"filled_shells": {"Pt 5d": {"electrons_per_atom": 9.2, "centre_eV": -3.02, "lower_mark_eV": -4.2, "upper_mark_eV": -1.9}, "Au 5d": {"electrons_per_atom": 9.7, "centre_eV": -4.95, "lower_mark_eV": -5.8, "upper_mark_eV": -3.7}, "In 5s": {"electrons_per_atom": 1.3, "centre_eV": -5.76, "lower_mark_eV": -8.1, "upper_mark_eV": -1.3}, "In 5p": {"electrons_per_atom": 2.2, "centre_eV": -2.98, "lower_mark_eV": -6.2, "upper_mark_eV": -0.4}}, "states_at_the_fermi_level_per_eV_per_atom": 0.44, "mean_states_per_eV_per_atom_in_ranges_from_the_fermi_level": {"−1.5 to 0 eV": 0.39, "−0.3 to 0 eV": 0.44, "0 to 0.3 eV": 0.42, "0 to 1.5 eV": 0.42}, "shares_at_the_fermi_level_percent": {"In 5p": 45, "Sr 4d": 18, "Pt 5d": 17, "In 5s": 8, "Au 5d": 2, "the rest": 10}, "states_at_the_fermi_level_per_eV_per_atom_of_its_element": {"Sr 4d": 0.39, "Pt 5d": 0.24, "Au 5d": 0.081, "In 5s": 0.083, "In 5p": 0.49}}, "structure": {"cell": {"a": 4.801, "c": 10.369}, "sites": [["Sr", "2g", 0, 0.5, 0.2387], ["Pt", "1a", 0, 0, 0], ["Pt", "2g", 0, 0.5, 0.6229], ["Au", "1b", 0.5, 0.5, 0], ["In", "1c", 0.5, 0.5, 0.5], ["In", "1d", 0, 0, 0.5], ["In", "2g", 0, 0.5, 0.8761]], "relaxed_in": "r²SCAN", "starting_structure": "a calculated one from the Alexandria database"}, "ground_state": {"method": "r²SCAN", "program": "our DFT code", "energy_above_hull_meV_per_atom": 33, "magnetic_order": "none"}, "notes_on_the_results": {"notes": ["Within 1.5 eV of the Fermi level the density of states, per eV and atom and averaged over about 0.1 eV, is highest (0.53) at +0.50 eV. Within 1.5 eV of the Fermi level it is lowest (0.30) at −1.35 eV."]}, "run_times": {"this_property": ["Our DFT code, r²SCAN single point with density of states, 2 runs (10 atoms, 256 k-points, 1,372-point k-mesh for the density of states): 28 to 39 s each on 16 vCPUs (AMD EPYC).", "Of these, the runs added for the analysis of the shells (methods run: r²SCAN) used 10 vCPU-minutes.", "Of these, the runs added for the analysis of the Fermi level (methods run: r²SCAN) used 7.5 vCPU-minutes.", "A calculation may also rest on runs that weren't added for it."]}}